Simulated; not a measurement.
{"material": "amorphous SiO₂/largely crystalline HfO₂ with an oxide layer of 75% Sr and 25% B", "family": "dipole layers between amorphous silica and largely crystalline hafnia", "design": {"dopant": "B", "codopant": "Sr", "share": 75}, "added_cations_1e14_per_cm2": {"B": 1.81, "Sr": 5.44}, "method": "Learned potentials made this structure. NEP89 quenched the two films, and PET-MAD relaxed them, and then, with every mass set to 25 u, melted the middle of the stack at 5000 K, held it at 3200 K for 4.5 ps, cooled it to 1400 K in 9 ps and then to 100 K, and relaxed it. r²SCAN at 500 eV (PAW, Γ point, dipole correction) then relaxed it for up to 12 steps, towards 0.12 eV/Å. Atoms tagged 0 stayed where the potentials put them, and those tagged 2 moved as one body. The undoped stacks' and crystalline oxides' values were calculated beforehand in the DFT code, with the same PAW files. A threshold shift is the vacuum step of a blank, which is the same stack with a layer of HfO₂, less this stack's.", "check_against_measurements": "This method missed its check: for six elements, differences between mean shifts were 0.32 V off, where 0.25 was allowed and predicting no change gives 0.44. That supports a large change's direction, and not its size. The other quantities are unchecked. No measured shift was compared for B. Measured with Sr alone, in other stacks: the most negative of five caps of unknown dose (Kirsch et al., Applied Physics Letters, 2008), whose shifts were 0.25 to 0.6 V in size (Sivasubramani et al., VLSI Symposium 2007).", "limits": "There is no silicon channel, gate metal or fixed charge, and the layer was put at the interface by hand. The potentials have no explicit long-range electrostatics. PET-MAD's energies favour large dipoles more than r²SCAN's do, so it probably exaggerates differences between layers. The slab's free faces can set its gap. The melt's height is fixed by an assumed volume for each oxide, which the added thickness mostly repeats.", "note": "This is one small glass. Its step scatters from glass to glass by 0.6 to 1.2 V, depending on the layer, so only the mean of many is a prediction. A state's shares are as the DFT code divides it among the atoms, and another division would give other shares.", "zero_of_the_shifts": "The blank only adds HfO₂ to HfO₂, which should shift nothing, yet its vacuum step lies 0.26 ± 0.05 V from that of the stack with no layer, for an unknown cause. So the zero of these shifts is unsure by about that much, and those from the blank were mostly more negative than the measured ones.", "threshold_shift_of_all_cells_V": {"mean": -0.932, "standard_error": 0.089, "cells": 127, "mean_from_the_stack_with_no_layer": -0.661}, "r2SCAN": {"vacuum_step_hafnia_less_silica_eV": 0.188, "slab_gap_eV": 3.966, "highest_filled_state_shares": {"O": 0.95, "Si": 0.0, "Hf": 0.03, "Sr": 0.01, "B": 0.01}, "lowest_empty_state_shares": {"O": 0.69, "Si": 0.23, "Hf": 0.01, "Sr": 0.06, "B": 0.0}, "threshold_shift_V": -1.358, "largest_force_left_eV_per_angstrom": 0.113, "dopants": {"B": {"effective_coordination_number": 2.9, "oxygen_bond_angstrom": 1.374, "share_of_its_oxygens_on_Si": 0.17, "share_of_its_oxygens_on_Hf": 0.5}, "Sr": {"effective_coordination_number": 5.32, "oxygen_bond_angstrom": 2.527, "share_of_its_oxygens_on_Si": 0.28, "share_of_its_oxygens_on_Hf": 0.68}}, "Si_O_Si_bridges": 46, "oxygens_on_one_Si": 5, "O_O_bonds": 0}, "structure_from_the_learned_potentials": {"cell_angstrom": [10.5, 10.5, 29.0], "elements": "O O O O O Si Si O O O O O O O Si O O Si O O O Si Si Si Si O O Si O O O Si O Si O O O O O O O Si O O O Si O Si O O Si Si O O Si O Si O O Si Si O O O Si O Si O O Si O Si Hf Hf Hf Hf Hf O O O O Hf O O Hf O Hf Hf Hf O O O O Hf O Hf O O O O O O O O O O O O O O O Hf Hf O Hf O Hf O O O Hf O Hf O O O O Hf O Hf O Hf Hf Hf O O O O O O O O O Hf Sr O O B O O Sr Sr Sr O B O O O Sr O Sr", "tags": "11101111001111100001111010001011000001101101100001000001001011000110000121212121212221212211122211122221221121121221221211112211111121221221221111111111111111111", "positions_angstrom": [[2.159, 4.984, 16.092], [2.613, 7.826, 10.603], [2.143, 4.619, 10.107], [6.349, 4.383, 5.82], [6.864, 8.933, 9.402], [3.34, 7.247, 11.944], [1.978, 4.574, 11.712], [4.964, 7.089, 11.699], [3.03, 7.819, 6.173], [0.044, 4.913, 8.551], [10.45, 0.172, 10.127], [2.469, 5.955, 12.387], [7.537, 9.749, 11.795], [4.904, 4.816, 10.775], [3.934, 8.727, 14.538], [4.617, 9.996, 6.341], [5.6, 1.878, 5.827], [1.66, 4.864, 8.607], [2.139, 3.711, 7.575], [4.118, 7.31, 15.367], [7.404, 7.234, 11.379], [7.189, 3.286, 11.474], [2.473, 9.0, 9.502], [7.954, 4.515, 6.085], [6.166, 6.074, 10.886], [3.749, 8.804, 8.522], [10.024, 2.492, 7.506], [2.183, 3.877, 5.954], [6.835, 2.719, 9.946], [4.959, 3.397, 7.9], [1.105, 0.315, 12.781], [10.021, 3.144, 11.422], [3.728, 3.622, 5.524], [8.817, 10.15, 6.221], [9.662, 0.844, 5.489], [1.021, 2.878, 5.359], [1.15, 9.013, 8.519], [8.599, 2.785, 12.183], [6.303, 6.397, 9.274], [2.187, 6.271, 8.012], [0.377, 4.403, 12.094], [4.494, 3.405, 11.412], [5.723, 0.973, 8.299], [9.34, 8.486, 9.947], [5.265, 9.514, 13.994], [6.803, 7.678, 8.372], [1.872, 5.429, 5.545], [10.202, 9.527, 9.003], [5.679, 7.827, 7.202], [2.458, 10.388, 10.447], [5.149, 3.364, 6.272], [10.038, 2.383, 5.878], [9.385, 9.998, 7.722], [8.171, 4.303, 7.7], [5.798, 0.552, 6.717], [4.351, 2.246, 10.229], [9.48, 3.697, 8.448], [8.848, 3.365, 5.338], [0.817, 2.199, 11.176], [4.233, 8.568, 7.007], [7.887, 8.646, 10.708], [9.323, 3.327, 9.977], [7.244, 10.468, 6.337], [8.555, 5.945, 5.568], [9.135, 7.288, 6.287], [3.085, 3.46, 12.226], [5.498, 2.395, 9.057], [8.223, 7.359, 7.646], [0.26, 7.228, 6.465], [1.817, 6.752, 6.5], [8.934, 8.699, 5.486], [1.099, 0.583, 11.203], [1.128, 1.333, 23.225], [2.301, 6.545, 17.441], [3.722, 3.084, 22.14], [10.412, 8.302, 19.565], [8.971, 6.584, 22.117], [3.956, 3.074, 20.081], [2.606, 4.832, 21.845], [6.55, 4.615, 18.905], [7.851, 4.834, 21.833], [2.366, 10.233, 17.382], [5.093, 3.088, 23.614], [7.535, 10.078, 23.65], [6.387, 1.332, 23.237], [9.24, 6.561, 19.998], [3.723, 6.585, 22.138], [4.755, 1.401, 19.335], [8.969, 10.083, 22.116], [2.28, 3.081, 23.662], [9.613, 4.966, 17.644], [9.101, 10.062, 20.024], [7.777, 9.785, 16.299], [6.388, 4.833, 23.234], [10.337, 3.083, 23.592], [1.132, 4.831, 23.227], [10.447, 2.89, 14.851], [2.469, 1.882, 15.562], [4.478, 6.153, 17.414], [5.132, 1.34, 21.655], [5.133, 8.334, 21.654], [7.536, 6.584, 23.648], [2.278, 6.584, 23.654], [0.75, 10.336, 16.186], [7.852, 8.333, 21.83], [10.38, 1.337, 21.636], [6.643, 1.196, 18.869], [9.716, 3.096, 19.811], [10.38, 8.337, 21.637], [3.196, 8.432, 17.983], [1.963, 4.615, 18.611], [6.389, 8.331, 23.232], [4.695, 4.735, 19.154], [7.536, 3.085, 23.65], [1.132, 8.334, 23.225], [4.021, 6.534, 19.988], [3.721, 10.087, 22.137], [5.092, 10.087, 23.609], [6.322, 6.545, 15.878], [2.277, 10.084, 23.658], [0.712, 1.189, 14.648], [1.164, 6.857, 19.131], [7.809, 10.126, 18.372], [6.411, 8.628, 18.747], [10.338, 6.585, 23.592], [5.092, 6.585, 23.614], [1.09, 9.878, 19.065], [4.6, 8.359, 19.425], [9.247, 1.029, 17.937], [9.857, 8.823, 16.017], [9.211, 8.48, 17.931], [0.047, 4.979, 19.371], [8.969, 3.084, 22.117], [0.029, 1.228, 19.4], [2.604, 1.336, 21.842], [10.38, 4.832, 21.639], [3.964, 10.152, 20.055], [2.607, 8.337, 21.844], [5.13, 4.838, 21.654], [4.155, 0.593, 17.631], [10.336, 10.089, 23.591], [7.851, 1.333, 21.839], [4.374, 3.26, 17.606], [2.479, 3.249, 17.061], [7.654, 6.528, 17.955], [5.791, 2.794, 12.294], [0.95, 7.565, 16.424], [8.123, 0.446, 15.508], [3.172, 8.345, 13.12], [7.211, 4.896, 11.521], [7.158, 7.916, 13.849], [10.48, 5.309, 15.124], [5.23, 10.189, 11.551], [1.621, 1.751, 18.254], [5.041, 6.639, 16.206], [7.368, 1.543, 15.613], [3.179, 9.751, 15.486], [9.259, 0.142, 14.767], [7.982, 3.042, 17.609], [9.202, 7.431, 14.862], [4.935, 1.155, 15.439]]}, "structure_after_r2SCAN": {"cell_angstrom": [10.5, 10.5, 29.0], "elements": "O O O O O Si Si O O O O O O O Si O O Si O O O Si Si Si Si O O Si O O O Si O Si O O O O O O O Si O O O Si O Si O O Si Si O O Si O Si O O Si Si O O O Si O Si O O Si O Si Hf Hf Hf Hf Hf O O O O Hf O O Hf O Hf Hf Hf O O O O Hf O Hf O O O O O O O O O O O O O O O Hf Hf O Hf O Hf O O O Hf O Hf O O O O Hf O Hf O Hf Hf Hf O O O O O O O O O Hf Sr O O B O O Sr Sr Sr O B O O O Sr O Sr", "tags": "11101111001111100001111010001011000001101101100001000001001011000110000121212121212221212211122211122221221121121221221211112211111121221221221111111111111111111", "positions_angstrom": [[2.646, 5.063, 15.671], [2.546, 7.869, 10.59], [2.171, 4.602, 10.084], [6.349, 4.383, 5.82], [6.898, 8.95, 9.37], [3.341, 7.275, 11.885], [1.998, 4.584, 11.682], [4.926, 7.067, 11.553], [3.03, 7.819, 6.173], [0.044, 4.913, 8.551], [10.47, 0.16, 10.123], [2.457, 5.981, 12.342], [7.751, 9.827, 11.665], [4.938, 4.782, 10.732], [4.304, 8.792, 14.244], [4.617, 9.996, 6.341], [5.6, 1.878, 5.827], [1.66, 4.864, 8.607], [2.139, 3.711, 7.575], [4.701, 7.38, 14.979], [7.381, 7.285, 11.344], [7.204, 3.316, 11.465], [2.469, 9.027, 9.476], [7.954, 4.515, 6.085], [6.163, 6.084, 10.859], [3.749, 8.804, 8.522], [10.024, 2.492, 7.506], [2.183, 3.877, 5.954], [6.846, 2.692, 9.948], [4.959, 3.397, 7.9], [1.401, 0.302, 12.649], [10.024, 3.142, 11.415], [3.728, 3.622, 5.524], [8.817, 10.15, 6.221], [9.662, 0.844, 5.489], [1.021, 2.878, 5.359], [1.15, 9.013, 8.519], [8.604, 2.811, 12.18], [6.319, 6.391, 9.245], [2.187, 6.271, 8.012], [0.397, 4.407, 12.058], [4.512, 3.405, 11.412], [5.723, 0.973, 8.299], [9.388, 8.42, 9.885], [5.518, 9.584, 13.513], [6.803, 7.678, 8.372], [1.872, 5.429, 5.545], [10.202, 9.527, 9.003], [5.679, 7.827, 7.202], [2.512, 10.469, 10.282], [5.149, 3.364, 6.272], [10.038, 2.383, 5.878], [9.385, 9.998, 7.722], [8.171, 4.303, 7.7], [5.798, 0.552, 6.717], [4.367, 2.234, 10.234], [9.48, 3.697, 8.448], [8.848, 3.365, 5.338], [0.813, 2.201, 11.155], [4.233, 8.568, 7.007], [7.962, 8.641, 10.656], [9.324, 3.308, 9.968], [7.244, 10.468, 6.337], [8.555, 5.945, 5.568], [9.135, 7.288, 6.287], [3.098, 3.478, 12.206], [5.502, 2.404, 9.06], [8.223, 7.359, 7.646], [0.26, 7.228, 6.465], [1.817, 6.752, 6.5], [8.934, 8.699, 5.486], [1.188, 0.603, 11.114], [1.727, 1.275, 22.795], [2.832, 6.575, 17.044], [4.322, 3.025, 21.71], [10.949, 8.284, 19.146], [9.57, 6.525, 21.687], [4.58, 3.006, 19.591], [3.206, 4.774, 21.415], [7.108, 4.531, 18.361], [8.45, 4.776, 21.402], [2.895, 10.274, 17.113], [5.693, 3.029, 23.184], [8.135, 10.019, 23.22], [6.987, 1.273, 22.806], [9.798, 6.53, 19.572], [4.323, 6.527, 21.707], [5.402, 1.299, 19.034], [9.568, 10.025, 21.686], [2.879, 3.022, 23.231], [10.186, 5.0, 17.229], [9.616, 10.013, 19.592], [8.219, 9.726, 15.862], [6.987, 4.775, 22.804], [10.937, 3.024, 23.162], [1.732, 4.772, 22.797], [10.715, 2.939, 14.841], [2.929, 2.015, 15.045], [5.013, 6.247, 17.03], [5.732, 1.281, 21.225], [5.732, 8.275, 21.223], [8.136, 6.525, 23.218], [2.878, 6.525, 23.224], [1.286, 10.382, 15.87], [8.452, 8.274, 21.399], [10.979, 1.278, 21.205], [7.225, 1.164, 18.388], [10.248, 3.074, 19.382], [10.98, 8.279, 21.207], [3.728, 8.45, 17.624], [2.505, 4.629, 18.193], [6.989, 8.272, 22.802], [5.257, 4.672, 18.616], [8.135, 3.026, 23.22], [1.731, 8.276, 22.795], [4.599, 6.446, 19.563], [4.32, 10.028, 21.706], [5.691, 10.028, 23.178], [6.866, 6.531, 15.513], [2.877, 10.025, 23.228], [1.104, 1.303, 14.455], [1.711, 6.855, 18.726], [8.342, 10.076, 17.942], [6.962, 8.579, 18.315], [10.938, 6.526, 23.161], [5.691, 6.526, 23.183], [1.63, 9.884, 18.749], [5.168, 8.258, 19.012], [9.78, 0.957, 17.472], [10.418, 8.844, 15.598], [9.766, 8.459, 17.489], [0.601, 4.958, 18.96], [9.568, 3.026, 21.687], [0.53, 1.214, 18.967], [3.204, 1.277, 21.412], [10.98, 4.773, 21.209], [4.557, 10.066, 19.632], [3.206, 8.278, 21.414], [5.73, 4.78, 21.224], [4.589, 0.81, 17.301], [10.935, 10.031, 23.16], [8.451, 1.274, 21.409], [4.848, 3.485, 16.954], [2.946, 3.312, 16.616], [8.218, 6.49, 17.571], [5.816, 2.819, 12.299], [1.5, 7.614, 16.012], [8.562, 0.402, 15.097], [3.25, 8.362, 13.062], [7.237, 4.922, 11.469], [7.543, 8.125, 13.765], [10.94, 5.401, 14.786], [5.432, 10.268, 11.225], [2.063, 1.785, 17.808], [5.59, 6.679, 15.83], [7.792, 1.484, 15.166], [3.728, 9.835, 15.275], [9.732, 0.144, 14.405], [8.643, 3.014, 16.994], [9.707, 7.488, 14.446], [5.351, 1.311, 15.049]]}, "run_times": ["melt and quench of 2 cells with the learned potential PET-MAD, 64 runs (161 atoms): 2,542 to 6,473 s each on 4 vCPUs (AMD EPYC, Intel Xeon).", "r²SCAN relaxation, 127 runs (161 atoms): 115 to 875 s each on 16 vCPUs (AMD EPYC, Intel Xeon).", "HSE06 single point, 4 runs (161 atoms): 391 to 465 s each on 16 vCPUs (AMD EPYC)."]}